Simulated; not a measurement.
{"step": "SiHF* → SiH* + F*", "face": "HfSi(210)", "about": "Part of a network of reactions for the thermal atomic layer deposition of HfSi on itself. The slab was cut from the crystal at rev-vdW-DF2's lattice (a = 6.878, b = 3.778, c = 5.234 Å), and is 6.0 Å thick, with its lowest 42% of atoms held and Si outermost. In rev-vdW-DF2 it had the lowest surface energy of 39 endings of 9 low-index faces that aren't polar, each in its smallest cell, at chemical potentials midway between those of the film's equilibria with its two neighbouring solids. In rev-vdW-DF2's tests of this slab with Cl, CO and an adatom, a finer k-mesh than the energies' moved an energy of adsorption by up to 0.004 eV (0.2%), a wider cell (where the site was the same) by 0.009 eV (0.5%), and more held layers by 0.07 eV (4.1%), where the percentages are of those energies' mean size.", "method": "Plane-wave PAW DFT in our DFT code. rev-vdW-DF2 made the structures and vibrations, from starts that learned potentials proposed, and r²SCAN+rVV10, optB88-vdW and RPBE are single points on those structures. optB88-vdW is close kin to rev-vdW-DF2, so their agreement shows little, and RPBE has no dispersion, so it binds large fragments too weakly. A star marks what is adsorbed. Each fragment is alone in its cell on a clean face, where a film that grows is crowded and rough. Energies are electronic, with no zero-point energy unless they say so. The slab is Hf24Si24, with its lowest 20 atoms held, in a cell of 1.07 nm² by 22.5 Å, with a dipole correction. Its k-mesh is 2×2 shifted for structures and 3×3 for energies, which are extrapolated from a Gaussian smearing of 0.2 eV. Each energy had a search for lower electronic states. rev-vdW-DF2's also tested for a magnet, and the other methods have spin only where it found one. Wavenumbers are with the slab held still, so by the reduced mass the stretch of a bond to one of its atoms is too low, by up to about half where that atom is much the lighter. Reactants and products are each at their lowest found, and apart, from runs that aren't among those timed here. Atoms count as bonded within 1.22 times the sum of their covalent radii plus 0.1 Å, and hollows of different stacking aren't told apart.", "search": "The learned potential PET-MAD began 18 scans and 40 guesses with the bonds half made, and refined the lowest, which it also tried at 24 other places. Another learned potential climbed from 32 copies of the lowest tops. DFT tried 3 of the lowest paths, and a lower one may exist. Moves between sites and conformers are taken to be faster than the step. One calculator jumped between all these structures, which is the likely cause of any warning on its trajectory's energy.", "known_errors": ["Against 15 barriers of small molecules on Ru, Rh, Ir and NiAl, derived from measurements (three are those of functionals that match molecular beams, one of them RPBE), the mean absolute error was 0.41 eV (46% of the mean size) in rev-vdW-DF2, 0.50 (55%) in r²SCAN+rVV10, 0.35 (39%) in optB88-vdW and 0.16 (18%) in RPBE. On average rev-vdW-DF2 put the 7 from the gas 0.56 eV (77%) too low, the 5 splittings on the surface 0.29 eV (31%) too low and the 3 recombinations 0.28 eV (22%) too high. In rev-vdW-DF2, 29 differences between them of over 0.2 eV (0.87 on average) were 58% off, and 86% had the right sign. So rev-vdW-DF2 missed our pass mark (0.2 eV and 25%, with differences under 50% off and 85% right in sign). RPBE met it. Trends between faces are barely tested. No measured case had a halogen, a precursor or a large ligand, or was on Mo or a silicide.", "A random 162 steps were searched again on PET-MAD alone, about three times as hard and from another seed. In rev-vdW-DF2 its top was over 0.1 eV lower (about 14% of a typical barrier) in 24, and that much higher in 11. Only 10 of the lower ones were converged saddles that lead to the products, and those were at most 0.5 eV lower.", "As a test of the program alone, VASP made r²SCAN+rVV10 single points on the same structures for 1099 steps of smaller fragments without spin. Its barriers differed from our DFT code's by a mean 0.004 eV (0.6% of their mean size), and by at most 0.03."], "outcome": "The top is a saddle that was converged on DFT's forces, with a negative curvature along its mode. DFT relaxations from its two sides gave the structures before and after it. Those could stop at 0.05 eV/Å, so either may be a shelf and no true minimum.", "top_above_the_reactants_eV": {"rev-vdW-DF2": 0.14, "r²SCAN+rVV10": 0.17, "optB88-vdW": 0.14, "RPBE": 0.11, "range": "0.06 eV, 43% of their mean size (0.03 eV without RPBE)"}, "reaction_energy_eV": {"rev-vdW-DF2": -0.22, "r²SCAN+rVV10": -0.14, "optB88-vdW": -0.25, "RPBE": -0.28, "range": "0.14 eV, 63% of their mean size (0.11 eV without RPBE)", "signs": "agree"}, "rates": {"about": "By transition-state theory, at kT/h over the highest in free energy of the top and the two sides, with no tunnelling, diffusion or count of equivalent paths. Where two fragments meet, a constant is per site, and is to be multiplied by both coverages. The adsorbate's atoms vibrate harmonically on a rigid slab, with imaginary modes and those under 50 cm⁻¹ raised to that, which understates the entropy of what is loosely bound.", "°C": [200, 300, 400], "forward": {"rev-vdW-DF2_zero_point_change_to_the_top_eV": -0.02, "rev-vdW-DF2_prefactor_over_the_top_at_300_°C_per_s": "5.7e+12", "log10_rate_constant_per_s": {"rev-vdW-DF2": [11.4, 11.7, 11.9], "r²SCAN+rVV10": [11.1, 11.5, 11.7], "optB88-vdW": [11.5, 11.7, 11.9], "RPBE": [11.8, 12.0, 12.1], "range": [0.7, 0.5, 0.4], "range_without_RPBE": [0.4, 0.2, 0.2]}}, "backward": {"rev-vdW-DF2_zero_point_change_to_the_top_eV": 0.0, "rev-vdW-DF2_prefactor_over_the_top_at_300_°C_per_s": "2.8e+12", "log10_rate_constant_per_s": {"rev-vdW-DF2": [8.6, 9.3, 9.8], "r²SCAN+rVV10": [9.2, 9.8, 10.2], "optB88-vdW": [8.3, 9.1, 9.6], "RPBE": [8.3, 9.1, 9.6], "range": [0.9, 0.7, 0.6], "range_without_RPBE": [0.9, 0.7, 0.6]}}}, "in_rev-vdW-DF2": {"apart": {"SiHF*": "F to 1 Hf; Si to 2 Hf and 1 Si", "F*": "F to 1 Hf", "SiH*": "Si to 2 Hf and 1 Si; H to 1 Hf"}, "along_the_path": {"before": {"eV_against_the_top_on_the_structures_mesh": -0.11, "parting_F1–Si2_Å": 1.81, "bonded": "F to 1 Hf; Si to 2 Hf and 1 Si"}, "top": {"eV_against_the_top_on_the_structures_mesh": 0.0, "parting_F1–Si2_Å": 2.27, "bonded": "F to 1 Hf; Si to 2 Hf and 1 Si"}, "after": {"eV_against_the_top_on_the_structures_mesh": -0.09, "parting_F1–Si2_Å": 3.02, "bonded": "F to 1 Hf; Si to 3 Hf and 1 Si"}}, "at_the_top": {"bonds_to_the_slab_Å": {"F1–Hf(s)": [2.01], "Si2–Si(s)": [2.35], "Si2–Hf(s)": [2.55, 3.01]}, "own_bonds_Å": {"F1–Si2": 2.27, "Si2–H3": 1.5}, "bader_charge_e": -0.73, "bader_charges_e": {"F1": -0.75, "Si2": 0.61, "H3": -0.6}, "work_function_eV": {"clean": 4.4, "with_it": 4.58}, "d_band_centre_of_the_bonded_atoms_when_clean_eV": 1.42, "largest_move_of_a_slab_atom_Å": 0.26, "wavenumbers_cm-1": "133i 123 142 222 302 443 454 629 2103", "structure_Å": "F1 0.00 0.00 1.81; Si2 -2.05 -0.92 1.47; H3 -1.82 -1.47 2.85; Hf(s) 0.33 -0.10 -0.18; Hf(s) -2.96 -0.32 -0.83; Si(s) -1.22 -2.51 -0.05"}}, "run_times": ["a search for a fragment's poses with the learned potential PET-MAD (51 atoms): 97 s on 16 vCPUs (AMD EPYC).", "a search for a step's saddles with the learned potential PET-MAD (51 atoms): 356 s on 16 vCPUs (AMD EPYC).", "rev-vdW-DF2 search for a saddle and its ends in our DFT code, with the learned potential PET-MAD choosing the steps (51 atoms): 1,158 s on 16 vCPUs (Intel Xeon).", "rev-vdW-DF2 relaxation of a slab in our DFT code (48 atoms): 69 s on 16 vCPUs (Intel Xeon).", "rev-vdW-DF2 single point on a slab in our DFT code, with a search for lower electronic states, 3 runs (48 to 51 atoms): 25 to 248 s each on 16 vCPUs (Intel Xeon).", "r²SCAN+rVV10 single point on a slab in our DFT code, with a search for lower electronic states, 2 runs (48 to 51 atoms): 90 to 197 s each on 16 vCPUs (AMD EPYC, Intel Xeon).", "optB88-vdW single point on a slab in our DFT code, with a search for lower electronic states, 2 runs (48 to 51 atoms): 50 to 55 s each on 16 vCPUs (AMD EPYC).", "RPBE single point on a slab in our DFT code, with a search for lower electronic states, 2 runs (48 to 51 atoms): 24 to 40 s each on 16 vCPUs (AMD EPYC, Intel Xeon).", "searches for saddles and their ends with a learned potential, and not DFT (51 atoms): 9 s on one shared H100.", "rev-vdW-DF2 force constants of an adsorbate by finite differences in our DFT code (51 atoms): 197 s on 16 vCPUs (AMD EPYC)."]}